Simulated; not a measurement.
{"material": "amorphous SiO₂/largely crystalline HfO₂ with an oxide layer of 50% Cs and 50% Te", "family": "dipole layers between amorphous silica and largely crystalline hafnia", "design": {"dopant": "Te", "codopant": "Cs", "share": 50}, "added_cations_1e14_per_cm2": {"Cs": 3.63, "Te": 3.63}, "method": "Learned potentials made this structure. NEP89 quenched the two films, and PET-MAD relaxed them, and then, with every mass set to 25 u, melted the middle of the stack at 5000 K, held it at 3200 K for 4.5 ps, cooled it to 1400 K in 9 ps and then to 100 K, and relaxed it. r²SCAN at 500 eV (PAW, Γ point, dipole correction) then relaxed it for up to 12 steps, towards 0.12 eV/Å. Atoms tagged 0 stayed where the potentials put them, and those tagged 2 moved as one body. The undoped stacks' and crystalline oxides' values were calculated beforehand in the DFT code, with the same PAW files. A threshold shift is the vacuum step of a blank, which is the same stack with a layer of HfO₂, less this stack's.", "check_against_measurements": "This method missed its check: for six elements, differences between mean shifts were 0.32 V off, where 0.25 was allowed and predicting no change gives 0.44. That supports a large change's direction, and not its size. The other quantities are unchecked. No measured shift was compared for Cs. No measured shift was compared for Te.", "limits": "There is no silicon channel, gate metal or fixed charge, and the layer was put at the interface by hand. The potentials have no explicit long-range electrostatics. PET-MAD's energies favour large dipoles more than r²SCAN's do, so it probably exaggerates differences between layers. The slab's free faces can set its gap. The melt's height is fixed by an assumed volume for each oxide, which the added thickness mostly repeats.", "note": "This is one small glass. Its step scatters from glass to glass by 0.6 to 1.2 V, depending on the layer, so only the mean of many is a prediction. A state's shares are as the DFT code divides it among the atoms, and another division would give other shares.", "zero_of_the_shifts": "The blank only adds HfO₂ to HfO₂, which should shift nothing, yet its vacuum step lies 0.26 ± 0.05 V from that of the stack with no layer, for an unknown cause. So the zero of these shifts is unsure by about that much, and those from the blank were mostly more negative than the measured ones.", "threshold_shift_of_all_cells_V": {"mean": -1.445, "standard_error": 0.093, "cells": 127, "mean_from_the_stack_with_no_layer": -1.183}, "r2SCAN": {"vacuum_step_hafnia_less_silica_eV": 0.152, "slab_gap_eV": 3.261, "highest_filled_state_shares": {"O": 0.75, "Si": 0.0, "Hf": 0.03, "Te": 0.21, "Cs": 0.0}, "lowest_empty_state_shares": {"O": 0.44, "Si": 0.04, "Hf": 0.02, "Te": 0.48, "Cs": 0.02}, "threshold_shift_V": -1.847, "largest_force_left_eV_per_angstrom": 0.386, "dopants": {"Cs": {"effective_coordination_number": 5.53, "oxygen_bond_angstrom": 3.089, "share_of_its_oxygens_on_Si": 0.6, "share_of_its_oxygens_on_Hf": 0.3}, "Te": {"effective_coordination_number": 3.31, "oxygen_bond_angstrom": 1.934, "share_of_its_oxygens_on_Si": 0.14, "share_of_its_oxygens_on_Hf": 0.71}}, "Si_O_Si_bridges": 46, "oxygens_on_one_Si": 4, "O_O_bonds": 0}, "structure_from_the_learned_potentials": {"cell_angstrom": [10.5, 10.5, 30.0], "elements": "O O O O O Si Si O O O O O O O Si O O Si O O O Si Si Si Si O O Si O O O Si O Si O O O O O O O Si O O O Si O Si O O Si Si O O Si O Si O O Si Si O O O Si O Si O O Si O Si O O O O Hf Hf O Hf Hf O O O O O O O O Hf O O Hf Hf O Hf O Hf Hf O O O Hf O Hf Hf O Hf O Hf O O O O Hf O Hf Hf O Hf O Hf O Hf O O O O O O O O O O O O O O O Hf Hf Hf O O O O Te Cs O Cs Te O Te O O Te O O O Cs O Cs", "tags": "000100001100000111100001011101001111100100100110101111101101001110011110211212212211111222212122211111211222112122121222111211122212112221212112111111111111111111", "positions_angstrom": [[8.595, 2.858, 5.081], [7.49, 2.323, 7.391], [4.572, 2.184, 7.675], [4.716, 6.942, 11.538], [8.938, 7.068, 8.332], [7.246, 3.088, 5.982], [4.482, 1.883, 6.086], [7.182, 4.684, 6.264], [7.881, 3.145, 11.454], [3.52, 0.657, 9.539], [0.291, 10.341, 7.745], [3.583, 8.041, 5.629], [9.866, 8.601, 6.039], [5.073, 6.066, 6.193], [10.054, 2.414, 5.683], [10.122, 4.64, 11.527], [2.14, 5.84, 11.865], [4.603, 1.852, 9.291], [4.009, 2.899, 10.362], [5.875, 2.416, 5.402], [7.478, 7.368, 6.231], [3.532, 6.531, 6.233], [8.811, 2.454, 8.313], [5.589, 8.216, 11.027], [6.568, 6.095, 6.768], [8.984, 3.76, 9.212], [0.613, 9.278, 12.485], [4.15, 2.938, 12.033], [2.935, 6.519, 7.754], [3.534, 5.311, 9.777], [10.207, 0.818, 5.345], [3.209, 9.513, 6.217], [4.411, 4.557, 12.252], [0.621, 8.754, 10.964], [7.354, 4.451, 19.127], [2.976, 2.307, 12.822], [8.985, 1.151, 9.241], [2.65, 5.409, 5.419], [6.499, 6.269, 8.389], [6.146, 1.606, 9.877], [4.184, 0.282, 5.841], [2.167, 3.931, 5.96], [0.975, 5.403, 9.498], [8.343, 9.506, 7.858], [10.048, 2.59, 7.293], [7.673, 6.77, 9.378], [5.615, 2.262, 12.38], [9.527, 10.202, 8.755], [7.982, 5.678, 10.535], [0.786, 3.398, 5.257], [3.701, 5.678, 11.344], [10.022, 8.561, 13.562], [9.982, 9.512, 10.108], [4.68, 8.948, 9.938], [0.73, 5.78, 11.064], [2.064, 4.099, 7.595], [3.317, 9.575, 9.38], [2.058, 9.029, 10.256], [1.741, 9.798, 5.621], [8.749, 4.276, 10.699], [8.673, 8.107, 7.063], [3.147, 9.31, 7.819], [10.249, 7.056, 13.871], [7.012, 7.943, 10.275], [7.346, 9.806, 12.895], [3.262, 2.797, 5.556], [2.335, 5.307, 8.665], [0.09, 7.238, 10.977], [7.19, 10.22, 14.48], [6.802, 1.888, 11.368], [7.601, 0.607, 11.946], [0.245, 10.005, 6.155], [3.894, 2.745, 24.852], [5.961, 6.463, 17.371], [7.644, 9.785, 20.933], [1.452, 2.744, 24.913], [8.704, 0.996, 20.732], [2.601, 4.494, 24.487], [9.102, 7.994, 22.898], [0.917, 9.75, 19.567], [0.013, 6.243, 23.388], [9.142, 9.749, 24.849], [5.002, 6.378, 21.188], [10.127, 4.698, 19.205], [2.059, 8.015, 19.556], [7.236, 7.988, 19.31], [2.427, 9.799, 21.078], [9.142, 2.748, 24.851], [6.7, 2.746, 24.906], [2.6, 0.994, 24.486], [6.381, 0.996, 23.088], [7.707, 6.19, 20.974], [7.847, 4.496, 24.48], [3.569, 4.519, 20.821], [1.452, 9.742, 24.912], [0.015, 2.746, 23.383], [9.104, 1.002, 22.895], [0.909, 6.244, 19.524], [3.567, 0.966, 20.805], [10.108, 7.97, 19.27], [1.553, 9.544, 17.572], [10.21, 6.268, 21.274], [2.601, 7.993, 24.489], [2.108, 1.004, 19.302], [2.793, 8.086, 17.63], [5.263, 6.246, 23.378], [6.377, 4.496, 23.089], [7.848, 7.995, 24.481], [2.422, 4.404, 19.026], [6.082, 2.714, 19.399], [3.854, 0.996, 22.901], [4.868, 2.87, 17.593], [6.701, 6.246, 24.904], [3.894, 9.748, 24.858], [8.773, 7.992, 20.767], [3.852, 8.0, 22.902], [3.593, 8.031, 20.857], [7.85, 0.996, 24.478], [1.129, 0.995, 23.097], [0.016, 9.744, 23.382], [2.418, 6.145, 20.979], [8.794, 4.494, 20.7], [10.092, 0.921, 19.242], [5.263, 2.746, 23.38], [7.312, 1.022, 19.094], [6.373, 9.494, 17.133], [10.242, 2.712, 21.15], [1.127, 4.496, 23.101], [1.454, 6.243, 24.919], [3.897, 6.246, 24.855], [10.168, 9.731, 21.251], [6.702, 9.747, 24.906], [4.844, 0.889, 19.308], [2.374, 2.784, 20.971], [9.098, 4.502, 22.896], [3.85, 4.5, 22.899], [9.142, 6.245, 24.86], [4.956, 2.742, 21.17], [1.129, 7.99, 23.1], [6.183, 9.78, 19.422], [5.263, 9.747, 23.383], [6.286, 6.176, 19.47], [4.515, 8.245, 19.013], [6.379, 7.997, 23.09], [4.888, 4.645, 19.346], [8.255, 7.997, 16.007], [5.928, 7.882, 16.158], [7.427, 5.923, 13.532], [4.042, 8.248, 16.064], [10.334, 5.045, 15.991], [0.95, 2.57, 19.515], [7.678, 2.745, 20.932], [8.446, 9.83, 15.99], [8.554, 8.76, 12.77], [2.23, 3.262, 16.553], [3.56, 4.258, 17.353], [5.977, 9.071, 12.357], [1.692, 6.483, 17.568], [4.996, 9.669, 21.223], [3.194, 0.806, 15.427], [9.964, 9.721, 14.757], [0.86, 1.745, 11.285]]}, "structure_after_r2SCAN": {"cell_angstrom": [10.5, 10.5, 30.0], "elements": "O O O O O Si Si O O O O O O O Si O O Si O O O Si Si Si Si O O Si O O O Si O Si O O O O O O O Si O O O Si O Si O O Si Si O O Si O Si O O Si Si O O O Si O Si O O Si O Si O O O O Hf Hf O Hf Hf O O O O O O O O Hf O O Hf Hf O Hf O Hf Hf O O O Hf O Hf Hf O Hf O Hf O O O O Hf O Hf Hf O Hf O Hf O Hf O O O O O O O O O O O O O O O Hf Hf Hf O O O O Te Cs O Cs Te O Te O O Te O O O Cs O Cs", "tags": "000100001100000111100001011101001111100100100110101111101101001110011110211212212211111222212122211111211222112122121222111211122212112221212112111111111111111111", "positions_angstrom": [[8.595, 2.858, 5.081], [7.49, 2.323, 7.391], [4.572, 2.184, 7.675], [4.758, 6.859, 11.582], [8.938, 7.068, 8.332], [7.246, 3.088, 5.982], [4.482, 1.883, 6.086], [7.182, 4.684, 6.264], [7.814, 3.192, 11.497], [3.657, 0.591, 9.567], [0.291, 10.341, 7.745], [3.583, 8.041, 5.629], [9.866, 8.601, 6.039], [5.073, 6.066, 6.193], [10.054, 2.414, 5.683], [10.127, 4.594, 11.487], [2.11, 5.891, 11.842], [4.62, 1.848, 9.281], [3.989, 2.903, 10.302], [5.875, 2.416, 5.402], [7.478, 7.368, 6.231], [3.532, 6.531, 6.233], [8.811, 2.454, 8.313], [5.542, 8.166, 10.992], [6.568, 6.095, 6.768], [8.858, 3.782, 9.193], [0.485, 9.151, 12.524], [4.029, 2.872, 11.965], [2.935, 6.519, 7.754], [3.528, 5.314, 9.78], [10.207, 0.818, 5.345], [3.209, 9.513, 6.217], [4.281, 4.483, 12.264], [0.573, 8.756, 10.96], [6.448, 4.918, 18.811], [2.834, 2.23, 12.704], [8.992, 1.155, 9.234], [2.65, 5.409, 5.419], [6.499, 6.269, 8.389], [6.173, 1.666, 9.846], [4.184, 0.282, 5.841], [2.167, 3.931, 5.96], [0.969, 5.409, 9.475], [8.343, 9.506, 7.858], [10.048, 2.59, 7.293], [7.672, 6.772, 9.386], [5.51, 2.218, 12.344], [9.527, 10.202, 8.755], [7.985, 5.703, 10.56], [0.786, 3.398, 5.257], [3.666, 5.655, 11.353], [9.821, 8.359, 13.459], [9.928, 9.509, 10.117], [4.571, 8.748, 9.885], [0.701, 5.772, 11.045], [2.064, 4.099, 7.595], [3.287, 9.552, 9.391], [2.003, 9.076, 10.263], [1.741, 9.798, 5.621], [8.724, 4.277, 10.706], [8.673, 8.107, 7.063], [3.147, 9.31, 7.819], [9.963, 6.825, 13.662], [6.98, 7.952, 10.251], [7.246, 9.818, 12.821], [3.262, 2.797, 5.556], [2.335, 5.307, 8.665], [0.069, 7.23, 10.888], [7.147, 10.264, 14.387], [6.752, 1.924, 11.367], [7.564, 0.638, 11.917], [0.245, 10.005, 6.155], [2.956, 3.22, 24.488], [5.057, 6.864, 17.053], [6.712, 10.25, 20.587], [0.514, 3.219, 24.549], [7.791, 1.444, 20.385], [1.663, 4.968, 24.123], [8.164, 8.468, 22.534], [0.012, 10.223, 19.235], [-0.925, 6.718, 23.024], [8.204, 10.224, 24.485], [4.057, 6.834, 20.816], [9.217, 5.186, 18.858], [1.145, 8.49, 19.158], [6.317, 8.431, 18.996], [1.502, 10.258, 20.725], [8.204, 3.223, 24.487], [5.762, 3.221, 24.542], [1.662, 1.468, 24.122], [5.443, 1.471, 22.724], [6.777, 6.65, 20.656], [6.909, 4.97, 24.116], [2.624, 4.984, 20.451], [0.514, 10.217, 24.548], [-0.923, 3.22, 23.019], [8.166, 1.477, 22.531], [-0.029, 6.744, 19.135], [2.674, 1.426, 20.439], [9.165, 8.48, 18.864], [0.605, 10.033, 17.2], [9.285, 6.781, 20.89], [1.663, 8.467, 24.125], [1.194, 1.467, 18.963], [1.841, 8.571, 17.239], [4.325, 6.721, 23.014], [5.439, 4.971, 22.725], [6.91, 8.47, 24.117], [1.534, 4.843, 18.581], [5.233, 3.171, 19.081], [2.916, 1.471, 22.537], [4.287, 3.443, 17.169], [5.763, 6.721, 24.54], [2.956, 10.223, 24.494], [7.849, 8.457, 20.42], [2.914, 8.474, 22.538], [2.669, 8.496, 20.487], [6.912, 1.471, 24.114], [0.191, 1.47, 22.733], [-0.922, 10.218, 23.018], [1.475, 6.604, 20.581], [7.881, 4.974, 20.359], [9.19, 1.381, 18.889], [4.325, 3.22, 23.016], [6.416, 1.482, 18.748], [5.594, 9.831, 16.858], [9.336, 3.178, 20.762], [0.189, 4.971, 22.737], [0.516, 6.718, 24.555], [2.959, 6.721, 24.491], [9.238, 10.198, 20.883], [5.764, 10.221, 24.542], [3.928, 1.369, 18.905], [1.421, 3.263, 20.594], [8.161, 4.976, 22.532], [2.912, 4.974, 22.535], [8.204, 6.72, 24.496], [4.019, 3.207, 20.801], [0.191, 8.465, 22.736], [5.277, 10.23, 19.072], [4.325, 10.221, 23.019], [5.372, 6.633, 19.153], [3.592, 8.724, 18.647], [5.441, 8.472, 22.726], [3.951, 5.096, 18.969], [7.659, 7.893, 15.853], [5.094, 8.296, 15.876], [6.909, 5.877, 13.6], [3.237, 8.654, 15.739], [9.629, 5.051, 15.888], [0.035, 3.016, 19.158], [6.772, 3.204, 20.598], [8.236, 9.596, 15.939], [8.398, 8.716, 12.661], [1.69, 3.529, 16.136], [2.83, 4.69, 16.996], [5.858, 9.137, 12.26], [0.706, 7.0, 17.163], [4.058, 10.156, 20.846], [3.489, 1.27, 15.471], [9.759, 9.378, 14.774], [0.249, 1.754, 13.324]]}, "run_times": ["melt and quench of 2 cells with the learned potential PET-MAD, 64 runs (162 atoms): 2,031 to 5,428 s each on 4 vCPUs (AMD EPYC, Intel Xeon).", "r²SCAN relaxation, 127 runs (162 atoms): 138 to 1,164 s each on 16 vCPUs (AMD EPYC, Intel Xeon).", "HSE06 single point, 4 runs (162 atoms): 661 to 1,314 s each on 16 vCPUs (AMD EPYC, Intel Xeon)."]}